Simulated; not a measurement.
{"formula": "FrK2I3", "space_group": "P-3m1", "property": "electric field gradients and quadrupole couplings", "method": {"name": "r²SCAN+rVV10", "program": "dft", "known_error": "In our tests on 74 crystals, 83 quadrupole couplings of various elements lay typically 10% from the measured ones, and within 25% four times in five, though small ones can be far off."}, "notes": ["The gradients are for atoms at rest. Vzz is the tensor's principal value of largest size. A coupling is the size of eQVzz/h, for the isotope's tabulated quadrupole moment Q (Stone, IAEA, INDC(NDS)-0833, 2021). A site's number counts its element's sites in the structure's order.", "Spin–orbit coupling is left out, which can move the gradients at and beside I. In our tests it moved some heavy elements' by next to nothing, and Bi's in Bi₂Se₃ by over half.", "We haven't compared a gradient at Fr with measurement, so the known error doesn't cover it.", "The remaining notes are on the crystal's structure and ground state.", "Nearly all the compounds of Fr from which the hull is built are copies of like elements' compounds, so a missing competing phase is likelier than usual.", "The gap of a halide in r²SCAN+rVV10 is typically 25 to 35% too narrow, by our tests.", "With spin–orbit coupling a gap in r²SCAN+rVV10 is usually too narrow, so it needn't be nearer the real one than the gap without."], "values": {"sites": {"Fr": {"Vzz_1e21_V_per_m2": -12.5, "asymmetry": 0.0}, "K": {"Vzz_1e21_V_per_m2": 0.28, "asymmetry": 0.0, "isotope": "39K", "quadrupole_coupling_size_MHz": 0.412, "highest_NQR_line_MHz": 0.206}, "I1": {"Vzz_1e21_V_per_m2": -2.28, "asymmetry": 0.0, "Vzz_axis": "along c", "isotope": "127I", "quadrupole_coupling_size_MHz": 37.9, "highest_NQR_line_MHz": 11.4}, "I2": {"Vzz_1e21_V_per_m2": 1.14, "asymmetry": 0.0, "Vzz_axis": "along c", "isotope": "127I", "quadrupole_coupling_size_MHz": 18.9, "highest_NQR_line_MHz": 5.67}}}, "structure": {"cell": {"a": 5.094, "c": 12.808}, "sites": [["Fr", "1a", 0, 0, 0], ["K", "2d", "1/3", "2/3", 0.3475], ["I", "1b", 0, 0, 0.5], ["I", "2d", "1/3", "2/3", 0.8042]], "relaxed_in": "r²SCAN+rVV10", "starting_structure": "a guess, made by putting other elements into another crystal's structure, with its cell estimated from like compounds, by learned potentials and a fit to DFT's volumes"}, "ground_state": {"method": "r²SCAN+rVV10", "program": "dft", "energy_above_hull_meV_per_atom": 27, "magnetic_order": "none"}, "notes_on_the_results": {"notes": ["By Löwdin's projections, I1's p orbital along the axis of Vzz holds 1.92 electrons, and the two across it 1.91 each on average; I2's p orbital along the axis of Vzz holds 1.91 electrons, and the two across it 1.92 each on average. These counts move charge from anions to cations, so they compare only between sites with like neighbours, and to about 0.03 electron. In our tests an imbalance of under 0.2 electron followed the gradient poorly."]}, "run_times": {"this_property": ["r²SCAN+rVV10 single point with electric field gradients (6 atoms, 144 k-points): 40 s on 4 vCPUs (Intel Xeon).", "r²SCAN+rVV10 single point (6 atoms, 144 k-points): 51 s on 4 vCPUs (Intel Xeon).", "Together these used 6.1 vCPU-minutes."]}}